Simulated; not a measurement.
{"formula": "Hf3C2O", "space_group": "C2/m", "property": "electric field gradients and quadrupole couplings", "method": {"name": "r²SCAN", "program": "dft", "known_error": "In our tests on 74 crystals, 83 quadrupole couplings of various elements lay typically 10% from the measured ones, and within 25% four times in five, though small ones can be far off."}, "notes": ["The gradients are for atoms at rest. Vzz is the tensor's principal value of largest size. A coupling is the size of eQVzz/h, for the isotope's tabulated quadrupole moment Q (Stone, IAEA, INDC(NDS)-0833, 2021). A site's number counts its element's sites in the structure's order.", "Spin–orbit coupling is left out, which can move the gradients at and beside Hf. In our tests it moved some heavy elements' by next to nothing, and Bi's in Bi₂Se₃ by over half."], "caution": "Some of these results are doubtful; see the notes after them.", "structure": {"cell": {"a": 10.889, "b": 3.255, "c": 9.24, "beta": 115.58}, "sites": [["Hf", "4i", 0.0076, 0, 0.2563], ["Hf", "4i", 0.3351, 0, 0.4245], ["Hf", "4i", 0.3453, 0, 0.9129], ["C", "2a", 0, 0, 0], ["C", "2c", 0, 0, 0.5], ["C", "4i", 0.3355, 0, 0.6691], ["O", "4i", 0.3287, 0, 0.1554]], "relaxed_in": "r²SCAN", "starting_structure": "a calculated one from the Alexandria database"}, "values": {"sites": {"Hf1": {"Vzz_1e21_V_per_m2": -26.3, "asymmetry": 0.38, "isotope": "177Hf", "quadrupole_coupling_size_MHz": 2143, "highest_NQR_line_MHz": 452}, "Hf2": {"Vzz_1e21_V_per_m2": 26.2, "asymmetry": 0.01, "isotope": "177Hf", "quadrupole_coupling_size_MHz": 2134, "highest_NQR_line_MHz": 457}, "Hf3": {"Vzz_1e21_V_per_m2": 7.94, "asymmetry": 0.3, "isotope": "177Hf", "quadrupole_coupling_size_MHz": 647, "highest_NQR_line_MHz": 137}, "C1": {"Vzz_1e21_V_per_m2": 0.97, "asymmetry": 0.16}, "C2": {"Vzz_1e21_V_per_m2": 0.47, "asymmetry": 0.28}, "C3": {"Vzz_1e21_V_per_m2": -0.7, "asymmetry": 0.77}, "O": {"Vzz_1e21_V_per_m2": 0.84, "asymmetry": 1.0, "isotope": "17O", "quadrupole_coupling_size_MHz": 0.517, "highest_NQR_line_MHz": 0.137}}}, "ground_state": {"method": "r²SCAN", "program": "dft", "energy_above_hull_meV_per_atom": 46, "magnetic_order": "none"}, "notes_on_the_results": {"notes": ["By Löwdin's projections, O's p orbital along the axis of Vzz holds 1.66 electrons, and the two across it 1.67 each on average. These counts move charge from anions to cations, so they compare only between sites with like neighbours, and to about 0.03 electron. In our tests an imbalance of under 0.2 electron followed the gradient poorly.", "At Hf1, Hf2, Hf3, C1, C2 and C3, a coarser mesh of k-points may change the gradient by up to a quarter, or by 0.04 × 10²¹ V/m² where it is small.", "Where the asymmetry is near 1, Vzz's sign and axis say little."]}, "run_times": {"this_property": ["r²SCAN single point with electric field gradients, 2 runs (12 atoms): 10 s (600 k-points) and 32 s (1,458 k-points) on 16 vCPUs (AMD EPYC).", "r²SCAN single point (12 atoms, 600 k-points): 22 s on 16 vCPUs (AMD EPYC).", "Together these used 17 vCPU-minutes."]}}